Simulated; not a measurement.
{"formula": "Ag2HgSnSe4", "space_group": "Pmn2_1", "property": "lattice thermal conductivity", "of": {"temperature_K": 300}, "method": {"name": "the phonons' Boltzmann equation with three-phonon, four-phonon and isotope scattering but none by electrons, and wave-like tunnelling between branches, on forces from r²SCAN+rVV10", "program": "The DFT code, phono3py 4.13 and FourPhonon 1.3, with our own scripts for the force constants", "known_error": "In our tests near 300 K, some in PBEsol, crystals that were too anharmonic for this method or had imaginary modes came out at 0.3 to 4 times the measured value."}, "notes": ["An element's sites are numbered in the order in which the structure lists them.", "The supercells' electrons are smeared by 0.2 eV, which weakens any anomaly that comes from the Fermi surface.", "Wavevectors q are in the reciprocal axes of the conventional cell.", "The values leave out spin–orbit coupling.", "The remaining notes are on the crystal's structure and ground state.", "r²SCAN+rVV10 puts Cu's and Ag's filled d levels too high, so such a compound's gap is typically 0.6 to 1.1 eV too narrow, and can close."], "caution": "Some of these results are doubtful; see the notes after them.", "values": {"conductivity_W_per_m_K": null}, "structure": {"cell": {"a": 8.386, "b": 7.45, "c": 7.073}, "sites": [["Ag", "4b", 0.2438, 0.1794, 0], ["Hg", "2a", 0, 0.3518, 0.4695], ["Sn", "2a", 0, 0.6678, 0.9791], ["Se", "2a", 0, 0.3489, 0.8529], ["Se", "2a", 0, 0.6828, 0.3408], ["Se", "4b", 0.2554, 0.1562, 0.3665]], "relaxed_in": "r²SCAN+rVV10", "starting_structure": "a measured one from the Crystallography Open Database"}, "ground_state": {"method": "r²SCAN+rVV10", "program": "dft", "energy_above_hull_meV_per_atom": 14, "magnetic_order": "none"}, "notes_on_the_results": {"notes": ["The conductivity isn't settled, since at 300 K the calculated widths of its phonons are on average 12.4% of their frequencies, and we trust this perturbation theory only up to 8%. Without four-phonon scattering, whose calculated rates are unsure once they are so high, the mean width would be 5.6%. The fitted force constants give no imaginary phonon.", "The solution itself came to 0.25 W/(m K), as a mean over directions. That and the figures below may be far off, and count as no values. In our tests, crystals that were too anharmonic mostly came out at 0.4 to 0.9 times their measured conductivities, but CuI at 4 times. The force constants were fitted to the forces in 86 randomly displaced supercells, without the long-range forces of Born charges, which need a gap.", "By direction, the solution came to 0.29 W/(m K) along a, 0.20 along b and 0.26 along c.", "In r²SCAN+rVV10 the crystal has no gap, or one of under 0.1 eV. Heat that electrons carry, which is most of a good metal's, is left out, and so is their scattering of phonons. In our test, InAs, InSb and black phosphorus, whose calculated gaps are under 0.1 eV, came within 13% of their measured conductivities. Cu, TiC and θ-TaN came within 15% of the lattice's part in published calculations that have that scattering, but W was 4 times as high. Al was about 2 to 3.5 times as high as published even without it. TiN, HfN, TaC and NbC, which were checked for their high values, were 4 to 9 times as high as published lattice parts.", "The heat capacity is 1.45 MJ/(m³ K). In displacements as large as classical thermal motion's, the cubic forces are 26% of the harmonic ones. The strongest bonds set that figure, which says little of a loosely held atom. Over all the modes, most of which carry little heat, the phonons' widths are on average 12.4% of their frequencies, and would be 5.6% without four-phonon scattering. Four-phonon collisions make 43% of the scattering of those that carry the heat.", "Half of the heat is carried by phonons below 46 cm⁻¹, and nine tenths below 86, in a spectrum that reaches 241 and whose widest gap runs from 110 to 136. Half is carried by free paths of over 1.8 nm, in modes that hold 1.8% of the heat capacity. Half is carried by phonons that are faster than 1.1 km/s, and half by those that live longer than 1.3 ps. These medians follow whichever modes still carry the heat, so more scattering can raise them.", "By frequency, in steps of 10 cm⁻¹ from zero, the shares of the heat are 14, 20, 11, 3, 4, 6, 11, 15, 8 and 4%, with 5% above 100. By branch, counted from the lowest at each wavevector, the first 6 carry 10, 17, 4, 2, 1 and 4%, and the other 42 together 62%.", "These are the 8 modes with the largest shares of the heat on this mesh of 441 wavevectors, each with its number of equivalent wavevectors, its frequency, speed and lifetime, and their joint share: branch 2 at q = (1/7, 0, 0), ×2, 7 cm⁻¹, 1.2 km/s, 35 ps, 3.5%; branch 1 at q = (1/7, 0, 0), ×2, 6 cm⁻¹, 1.0 km/s, 42 ps, 3.1%; branch 2 at q = (0, 0, 1/9), ×2, 6 cm⁻¹, 1.1 km/s, 30 ps, 2.4%; branch 2 at q = (0, 1/7, 0), ×2, 8 cm⁻¹, 1.1 km/s, 19 ps, 1.9%; branch 1 at q = (1/7, 0, 1/9), ×4, 9 cm⁻¹, 1.2 km/s, 12 ps, 1.9%; branch 6 at q = (0, 1/7, 0), ×2, 19 cm⁻¹, 2.5 km/s, 3.6 ps, 1.7%; branch 2 at q = (2/7, 0, 0), ×2, 13 cm⁻¹, 1.1 km/s, 18 ps, 1.1%; branch 6 at q = (0, 0, 1/9), ×2, 18 cm⁻¹, 2.6 km/s, 2.7 ps, 1.1%. The modes nearest Γ also stand for the longer waves that the mesh misses, so their shares, and those of the lowest frequencies, depend on the mesh. The four-phonon rates are sampled at random, so the lifetime and share of a mode that is scattered mostly that way can be far off.", "It would be 64% higher without four-phonon scattering, the same with one isotope of each element, and the same by relaxation times, which treat every collision as resisting the flow. Tunnelling between modes gives 54% of it, or 0.14 W/(m K), which is left out of the shares of the heat above. Our own correction for the longest sound waves, which phono3py's mesh samples poorly, gives 4% of the conductivity. In grains of 100 nm, whose walls scatter every phonon, it is 0.24 W/(m K), or 96% as much. Of the heat in those grains, tunnelling aside, half is carried below 51 cm⁻¹ and nine tenths below 87, and the lowest three branches carry 27%. With the bulk crystal's tunnelling, the conductivity within such a grain is 0.27 W/(m K) along a, 0.20 along b and 0.26 along c. Tunnelling isn't calculated again for the mean values without four-phonon scattering, with one isotope of each element and in grains, but is held at 0.14 W/(m K).", "By the fitted force constants, the lowest optical mode at Γ is 8 cm⁻¹, moving the atoms mostly along a, with 40% of its kinetic energy on Hg, 36% on Ag and 22% on Se; and the lowest mode of the waves that double the cell, at q = (0, 1/2, 0), is 13 cm⁻¹, moving the atoms mostly along a, with 61% of its kinetic energy on Hg, 20% on Se (16% on Se3) and 12% on Ag. Under 40 cm⁻¹ the fit can be off by tens of cm⁻¹, and can hide a weak instability.", "At 300 K its phonons are strongly damped. Heat then also shifts their frequencies, which is left out, and can change the value by a third or more.", "In its harmonic spectrum, by frozen waves, a mode at Γ or on the zone's boundary is too soft, beside the calculation's noise, to be sure of its frequency or that it's real."]}, "run_times": {"this_property": ["Drawing of randomly displaced supercells: 2 s on 4 vCPUs (AMD EPYC).", "r²SCAN+rVV10 single point, 90 runs: from 33 s (48 atoms, 18 k-points) to 2.7 min (80 atoms, 20 k-points) on 16 vCPUs (AMD EPYC), summing to 1.9 h.", "phono3py and FourPhonon, phonon Boltzmann transport with three-phonon scattering and randomly sampled four-phonon processes, after a fit of force constants to given forces (16 atoms, 441 three-phonon q-points): 2.4 min on 16 vCPUs (AMD EPYC).", "Together these used 31 vCPU-hours."]}}